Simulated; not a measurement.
{"formula": "KRuTeO6", "space_group": "P312", "property": "band gap and magnetic moments under pressure", "method": {"name": "r²SCAN, from cells of slightly less and more volume with the shape and atoms relaxed, at 0 K", "program": "dft", "known_error": "In our tests of r²SCAN on nine mostly stiff crystals without moments, the gap's dE/d ln V was on average 1.0 eV from the measured one and its dE/dP 7 meV per GPa, though a soft crystal's error per GPa can be many times that, and those tests say nothing of a magnet's slopes."}, "notes": ["The slopes leave out spin–orbit coupling, which can change them.", "The remaining notes are on the crystal's structure and ground state.", "The magnetic orders were compared without spin–orbit coupling, which is strong on Ru, and can change which is lowest.", "r²SCAN can choose the wrong magnetic order, or give one to a crystal that really has none."], "caution": "Some of these results are doubtful; see the notes after them.", "structure": {"cell": {"a": 5.19, "c": 5.983}, "sites": [["K", "1a", 0, 0, 0], ["Ru", "1d", "1/3", "2/3", 0.5], ["Te", "1f", "2/3", "1/3", 0.5], ["O", "6l", 0.3793, 0.0019, 0.6799]], "relaxed_in": "r²SCAN", "starting_structure": "a calculated one from the Alexandria database"}, "values": {"gap_slope_with_pressure_meV_per_GPa": 3.8, "gap_slope_with_log_volume_eV": -0.16, "least_direct_gap_slope_with_log_volume_eV": -0.22, "log_moment_slope_with_log_volume": 0.02, "hydrostatic_bulk_modulus_GPa": 42.1}, "ground_state": {"method": "r²SCAN", "program": "dft", "energy_above_hull_meV_per_atom": 0, "band_gap_eV": 1.06, "band_gap_with_spin_orbit_eV": 1.04, "magnetic_order": "antiferromagnetic"}, "notes_on_the_results": {"notes": ["With 2% less and more volume (steps of 0.02 in ln V), and the shape and atoms relaxed, in the same magnetic order, the pressure changes by +0.89 and −0.79 GPa, which is a bulk modulus of 42.1 GPa. Each 1% of volume changes a by 0.09% and c by 0.82%.", "The r²SCAN gap changes by +3 meV when squeezed and by −3 meV when stretched, so dE/d ln V is −0.16 eV and dE/dP is 3.8 meV per GPa.", "The least direct gap changes by +4 meV when squeezed and by −5 meV when stretched, so its dE/d ln V is −0.22 eV and its dE/dP is 5.3 meV per GPa.", "The integral of the spin density's size, which is 0.33 μB per atom, changes by −0.04% when squeezed and by +0.04% when stretched, so d ln m/d ln V is 0.02.", "A slope of under 1 eV in the volume is within the method's error, so even its sign is unsure.", "The remaining notes are on the crystal's structure and ground state.", "A non-collinear magnetic order, of which none was calculated, is likely to be lower.", "Without a U, the gap in r²SCAN of a compound with moments on an open d shell can be several times too narrow."]}, "run_times": {"this_property": ["r²SCAN relaxation in a fixed cell, 7 runs (18 atoms, 147 k-points, spin-polarised): from 13 s (1 step) to 79 s (6 steps) on 16 vCPUs, summing to 4.4 min.", "r²SCAN single point with band energies, 3 runs (18 atoms, 147 k-points, bands at 53 k-points, spin-polarised): 14 to 21 s each on 16 vCPUs (AMD EPYC), summing to 49 s.", "Together these used 84 vCPU-minutes."]}}